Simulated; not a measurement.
{"formula": "La2Cu4Ge3As", "space_group": "P4mm", "property": "optical response and colour of a metal", "method": {"name": "r²SCAN", "program": "dft", "known_error": "In our tests on 21 metals, its reflectance near 633 nm missed the measured one by 4 percentage points in the median, but by 19 to 28 in copper, TiN and AuAl₂, and in an earlier test by 38 in VN."}, "notes": ["The spectrum is that of independent particles, without local fields or spin–orbit coupling. The free electrons' damping isn't calculated, but taken as 0.1 eV. The transitions between bands are smeared by 0.1 eV, and their lifetimes, which would smooth peaks and dips, are left out.", "A reflectance is a flat surface's at normal incidence, and the colour is that of its mirror reflection in daylight. They and ε are means over polarisations. The film is free-standing and has that mean ε, and the sunlight is AM1.5G. The sphere is far smaller than the wavelength, and a value for a range is a mean over photon energy. The dip is the lowest clear local minimum from 390 to 750 nm, and its place is only rough.", "r²SCAN puts the filled d bands of Cu too high, so any transitions from them begin too low, in a true metal by some tenths of an eV. r²SCAN misplaces the f levels of La, so the transitions from or to them are unreliable.", "The lowest plasmon is taken as the first energy at which ε₁ rises through zero with an ε₂ under 2, or under 5 if that zero is sharp. The strongest peak of energy loss can lie far higher. Over 8 eV ε₁ often grazes zero, so the plasmon can be many eV wide, and another zero could have counted. Its energy hasn't been tested against measurement."], "structure": {"cell": {"a": 4.221, "c": 10.177}, "sites": [["La", "1a", 0, 0, 0], ["La", "1b", 0.5, 0.5, 0.4987], ["Cu", "2c", 0.5, 0, 0.2481], ["Cu", "2c", 0.5, 0, 0.7444], ["Ge", "1a", 0, 0, 0.3722], ["Ge", "1a", 0, 0, 0.6214], ["Ge", "1b", 0.5, 0.5, 0.1295], ["As", "1b", 0.5, 0.5, 0.8771]], "relaxed_in": "r²SCAN", "starting_structure": "a calculated one, made by putting other elements into a structure from the Materials Project or the Crystallography Open Database and relaxing it with the learned potential PET-OMat"}, "values": {"unscreened_plasma_energy_of_free_electrons_eV": 3.12, "least_unscreened_plasma_energy_over_polarisations_eV": 1.93, "polarisation_of_plasmon_and_onset": "across c", "lowest_plasmon_eV": 14.88, "interband_onset_eV": null, "reflectance_percent": {"450 nm": 52, "550 nm": 50, "633 nm": 48, "650 nm": 47}, "permittivity_at_633_nm": {"ε1": 5.4, "ε2": 17}, "dip_in_reflectance": {"wavelength_nm": 670, "reflectance_percent": 47}, "interband_ε2": {"0.5 eV": 49, "0.75 eV": 49, "1 eV": 39, "1.25 eV": 27, "1.5 eV": 19, "2 eV": 17, "3 eV": 14, "5 eV": 10}, "colour_CIELAB": {"L*": 76, "a*": -2, "b*": -2, "C*": 2}, "sunlight_absorbed_by_an_opaque_piece_percent": 46, "daylight_through_a_10_nm_film_percent": 24, "width_of_hyperbolic_range_eV": 0.0, "absorption_of_a_small_sphere_in_water_um2_per_um3": {"400 to 700 nm": 14, "700 to 1350 nm": 6.2}, "mean_interband_ε2_from_800_to_2500_nm": 35}, "ground_state": {"method": "r²SCAN", "program": "dft", "energy_above_hull_meV_per_atom": 32, "magnetic_order": "none"}, "notes_on_the_results": {"notes": ["The free electrons' plasma energy is 3.12 eV (3.6 across c and 1.9 along c). The plasmon is given for light polarised across c, where the crystal conducts best. That polarisation's ε₁ first rises through zero at 0.70 eV, but with an ε₂ of 37 that is too damped to count as a plasmon. The lowest zero that is sharp, or has little loss, is the plasmon at 14.88 eV.", "Up to 8 eV, the mean ε₂ of the transitions between bands has a local peak of 58 at 0.4 eV. For light polarised across c, the ε₂ of the transitions between bands is already over 1 at 0.3 eV, the lowest energy that is looked at, so no onset is given. A clear window, in which it stays under 1 just above the plasmon, is looked for only where the plasmon lies under 5 eV.", "At 633 nm, by axis, ε is 9.4 + 15i across c and −2.4 + 19i along c. Depending on the polarisation, it reflects 44% across c and 56% along c, a contrast of 12 points.", "The absorption of a small sphere of it in water has no strong, clear peak between 0.5 and 5 eV, but rises to 46 μm² per μm³ by 5 eV. The sphere's plasmon needs ε₁ near −3.5 and a small ε₂.", "From 1.36 eV to 3.07 eV, ε₁ is negative for one polarisation and positive for another, and that is the widest of several such stretches. But to count as hyperbolic it has to be larger in size than ε₂ in both, and no such range is 0.05 eV wide. Within that stretch it comes nearest at 1.61 eV, where ε is 4.4 + 13i across c and −8.2 + 25i along c."]}, "run_times": {"this_property": ["r²SCAN single point with independent-particle optics (10 atoms, 300 k-points, 75-point k-mesh for the optics, 156 bands, k·p interpolation between the k-points): 89 s on 4 vCPUs (AMD EPYC)."]}}